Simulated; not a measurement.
{"formula": "CuAlTeS", "space_group": "Cc", "property": "point defect", "of": {"defect": "Mg on Cu's site"}, "method": {"name": "r²SCAN supercell at one k-point, searched from several starting structures in PBEsol, corrected for its size, and set against HSE06's band edges", "program": "VASP 6.6.1, with our DFT code for the band edges and the permittivity, and pydefect 0.10.1 for the correction"}, "notes": ["Charges from +1 to −1 were calculated, in a supercell of 48 atoms whose images lie 10.5 Å apart. There, at one mean-value k-point, away from Γ, VASP relaxed eleven defect structures with PBEsol, and then, with r²SCAN, the best at each charge that the defect held. A relaxation stops, often at its first step in the second functional, once it is predicted to gain under 4 meV more in the first or 8 meV in the second, and that gain is counted. One that runs out of steps may have up to 50 meV left. The size correction (after Kumagai and Oba) uses a static permittivity of 9.3 to 9.8 by axis.", "This Mg has its usual valence at a charge of +1, so at −1 the last electrons may be trapped on the host's atoms beside it, or lie in its own 3s shell. Only the nearest neighbours are listed, so longer bonds may be left out. HSE06 often makes so wide a gap too narrow, by a few tenths of an eV or, in the widest, by over 2 eV, so levels may lie further from one edge or both than is given, and one just inside the true gap may be missed. The edges' error also passes into the formation energies of charged states, and of those with a shallow or localised carrier.", "The remaining notes are on the crystal's structure and ground state.", "r²SCAN puts Cu's and Ag's filled d levels too high, so such a compound's gap is typically 0.6 to 1.1 eV too narrow, and can close."], "caution": "Some of these results are doubtful; see the notes after them.", "values": {"host_band_gap_eV": 2.48, "stable_charges": [1, -1], "further_charges_may_be_stable": true, "transition_levels": [{"charges": "+1/-1", "above_valence_band_eV": 2.11, "below_conduction_band_eV": 0.38}], "formation_energy_with_fermi_level_at_valence_band_top_eV": {"+1": -0.17, "0": 2.01, "-1": 4.04}, "formation_energy_with_fermi_level_in_mid_gap_eV": 1.07, "growth_for_these_energies": {"favours_the_defect": "most", "chemical_potentials_from_elements_at_0_K_eV": {"Mg": -2.04, "Cu": 0.0}, "in_equilibrium_with": ["the phases into which the crystal would decompose, in its place", "elemental Cu", "solid CuAlS₂ from the Materials Project", "solid MgAl₂S₄ from the Materials Project"]}, "capture_of_a_carrier": {"charge_before": -1, "captures": "hole", "zero_phonon_line_eV": 2.04, "relaxation_energy_eV": 0.86, "mean_phonon_energy_meV": 27, "huang_rhys_factor": 31.2, "classical_barrier_to_nonradiative_capture_eV": 0.41, "emission_peak_if_radiative_eV": 1.18, "emission_width_at_300_K_eV": 0.52}}, "structure": {"cell": {"a": 8.003, "b": 8.001, "c": 6.83, "beta": 124.73}, "sites": [["Cu", "4a", 0, 0.1511, 0], ["Al", "4a", 0.0449, 0.3941, 0.4986], ["Te", "4a", 0.148, 0.121, 0.7497], ["S", "4a", 0.15, 0.3788, 0.249]], "relaxed_in": "r²SCAN", "starting_structure": "a calculated one from the Open Quantum Materials Database"}, "ground_state": {"method": "r²SCAN", "program": "our DFT code", "energy_above_hull_meV_per_atom": 45, "magnetic_order": "none"}, "notes_on_the_results": {"notes": ["Aligned by the mean electrostatic potential, HSE06's valence-band top lies 0.63 eV below r²SCAN's, and its conduction-band bottom 0.02 eV above r²SCAN's, whose gap is 1.83 eV with the supercell's settings. These values leave out spin–orbit coupling, which narrows the ground state's gap by 0.02 eV. Unless it is said below, a deep level stays put while those edges move, so its depth changes by that edge's shift.", "The level (+1/−1) takes more than one electron at once, but there the charge 0 lies 0.07 eV higher, so near that a negative U isn't shown.", "At a charge of +1, it has 2 S at 2.44 Å and 2 Te at 2.70 Å, where Cu had 2 S at 2.31 Å and 2 Te at 2.59 Å. At a charge of −1, it has 2 S at 2.46 to 2.53 Å, 2 Te at 2.72 to 2.97 Å and 1 Al at 2.82 Å, where Cu had 2 S at 2.31 Å and 2 Te at 2.59 Å, and lies 0.7 Å off the site.", "These energies put the crystal 45 meV per atom above its competing phases of other formulas, so it is taken as level with them, which narrows the chemical potentials' range or fixes them.", "At a charge of −1 the defect can capture a hole from the valence-band top, which frees 2.04 eV. The atoms then move, by 6.2 amu^½ Å in mass-weighted distance, and give 0.86 eV to phonons, so the emission peaks at 1.18 eV. Of that relaxation, 0.05 eV is the correction for the cell's size, mostly for the ions' polarisation beyond it. The motion and its forces are only those within the cell. By the forces that set off that motion, the phonons' mean energy is 27 meV, and so the Huang–Rhys factor is 31. That makes the band 0.36 eV wide at half its height in the cold, and 0.52 eV at 300 K. The two states' parabolas cross 0.41 eV up, which is the classical barrier to capture without light. Any error in HSE06's gap passes into these energies. This capture is at the level (0/−1), 2.04 eV above the valence-band top and 0.44 eV below the conduction-band bottom. That isn't among the levels above, since the state at a charge of 0 misses being stable by 0.07 eV where it comes nearest. In that state, with one unpaired electron and 52% of the atoms' spin on one Al and two S, it has 2 S at 2.44 to 2.48 Å and 2 Te at 2.72 to 2.89 Å, where Cu had 2 S at 2.31 Å and 2 Te at 2.59 Å, and lies 0.4 Å off the site. Stiff modes rule the phonons' mean energy, so the Huang–Rhys factor is a lower bound. In our tests in GaN, this method's emission peaks were 0.15 to 0.9 eV too low.", "These further numbers aren't settled. At a charge of 0 the search for a trapped electron found one that is bound by 0.43 eV, but only 16% of it lies on its leading atom. The distortion that traps the electron costs 0.89 eV, so that its light would peak at 1.15 eV.", "With the Fermi level less than 0.17 eV above the valence-band top its energy is below zero, so it would form until it had pushed the Fermi level back."], "on_the_method": {"known_error": "Twenty donors' levels were 0.15 eV from measured ones on average, but the seven deeper than 0.1 eV were 0.4 off and the worst 1.4; formation energies were 0.5 eV off for Schottky and Frenkel pairs, nearly all in halides, and a like calculation of neutral oxygen vacancies was 0.8 eV off."}}, "run_times": {"this_property": ["Our DFT code, r²SCAN single point (8 atoms, 60 k-points): 6 s on 4 vCPUs (AMD EPYC 9R45).", "Our DFT code, HSE06 single point with band energies (8 atoms, 60 k-points, bands at 2 k-points): 96 s on 16 vCPUs (Intel Xeon).", "Our DFT code, r²SCAN single point with band energies (8 atoms, 5×5×5 k-mesh, bands at 4 k-points): 8 s on 4 vCPUs (AMD EPYC 9R45).", "Our DFT code, r²SCAN DFPT Γ-point phonons, permittivity and Born charges with their ground state (8 atoms, 80 k-points, 288-point k-mesh for the density and further k-points of its own for the field's response): 86 s on 16 vCPUs (AMD EPYC).", "pydefect, finite-size charge corrections, 17 runs: 2 to 3 s each on 4 vCPUs (AMD EPYC), summing to 36 s.", "Its runs, timed or not, include those on the perfect crystal, and any on an element, but not those behind its hull of competing phases."]}}